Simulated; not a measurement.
{"formula": "Ga3AlSe4", "space_group": "P6_3mc", "property": "lattice thermal conductivity", "of": {"temperature_K": 300}, "method": {"name": "the phonons' Boltzmann equation with three-phonon, four-phonon and isotope scattering, and wave-like tunnelling between branches, on forces from r²SCAN+rVV10", "program": "The DFT code, phono3py 4.13 and FourPhonon 1.3, with our own scripts for the force constants", "known_error": "In our test of r²SCAN+rVV10 near 300 K on 14 crystals of layers or chains, and none of molecules, it was typically a factor of 1.4 from the measured value, and mostly too high."}, "notes": ["Ga and Al are ordered here on sites with like surroundings, over which a real sample may mix them at random. The conductivity is the ordered model's. Scattering by disorder is left out, so the disordered alloy's may be several times lower, above all where it mixes unlike masses.", "The conductivity is a mean over directions, for the perfect lattice as it is at 0 K, whether or not that survives to this temperature.", "The force constants were fitted to the forces in 84 randomly displaced supercells, with Born charges found by perturbation theory with r²SCAN.", "Across weak bonds the value is the least sure: in three layered crystals, other random supercells moved it by 11 to 24%, and the ratio of the best direction to the worst by up to 37%.", "The strongest bonds set the cubic forces' share, which says little of a loosely held atom.", "The carriers' medians are weighted by the heat that each mode carries, and that of the free path needn't be the product of the other two. These medians follow whichever modes still carry the heat, so more scattering can raise them.", "The carriers' speed along a direction is only its part that way, and the figures that name no direction are of the mean.", "Branches are counted from the lowest at each wavevector.", "The phonons' mesh has 507 wavevectors, and a listed mode's share of the heat is that of all its equivalent wavevectors together. The modes nearest Γ also stand for the longer waves that the mesh misses, so their shares, and those of the lowest frequencies, depend on the mesh.", "The grains' walls are taken to scatter every phonon. The values by axis within one grain include tunnelling.", "An element's sites are numbered in the order in which the structure lists them.", "Wavevectors q are in the reciprocal axes of the conventional cell.", "The remaining notes are on the crystal's structure and ground state.", "The gap in r²SCAN+rVV10 is typically 20 to 30% too narrow, by our tests."], "caution": "Some of these results are doubtful; see the notes after them.", "values": {"conductivity_W_per_m_K": 17, "conductivity_by_axis_W_per_m_K": {"a": 25, "b": 25, "c": 0.84}, "isotopically_pure_conductivity_W_per_m_K": 19, "conductivity_in_100_nm_grains_W_per_m_K": 8.4, "conductivity_by_axis_within_one_100_nm_grain_W_per_m_K": {"a": 12, "b": 12, "c": 0.38}, "frequency_below_which_heat_is_carried_in_100_nm_grains_cm-1": {"50%": 70, "90%": 113}, "percent_of_heat_by_the_lowest_three_branches_in_100_nm_grains": 15, "lattice_thermal_diffusivity_mm2_per_s": 11, "isochoric_heat_capacity_MJ_per_m3_K": 1.56, "heat_carriers": {"median_free_path_nm": 110, "median_speed_km_per_s": 2.1, "median_lifetime_ps": 42, "percent_of_heat_capacity_that_carries_half_the_heat": 3.0}, "heat_carriers_along_the_best_direction": {"median_speed_km_per_s": 1.8, "median_lifetime_ps": 40, "percent_of_heat_capacity_that_carries_half_the_heat": 2.1}, "heat_carriers_along_the_worst_direction": {"median_speed_km_per_s": 1.2, "median_lifetime_ps": 79, "percent_of_heat_capacity_that_carries_half_the_heat": 0.16}, "frequency_below_which_heat_is_carried_cm-1": {"50%": 58, "90%": 107}, "percent_of_heat_by_frequency_cm-1": {"0 to 20": 3, "20 to 40": 25, "40 to 60": 25, "60 to 80": 21, "80 to 100": 10, "100 to 120": 13, "over 120": 4}, "percent_of_heat_by_branch": {"1": 7, "2": 7, "3": 7, "4": 4, "5": 7, "6": 6, "7 to 48": 62}, "modes_that_carry_the_most_heat": [{"branch": 3, "at": "q = (1/13, 0, 1/3)", "equivalent_wavevectors": 12, "frequency_cm-1": 22, "speed_km_per_s": 2.5, "lifetime_ps": 180, "percent_of_heat": 3.5}, {"branch": 9, "at": "q = (1/13, 0, 1/3)", "equivalent_wavevectors": 12, "frequency_cm-1": 36, "speed_km_per_s": 3.9, "lifetime_ps": 72, "percent_of_heat": 3.5}, {"branch": 2, "at": "q = (1/13, 0, 0)", "equivalent_wavevectors": 6, "frequency_cm-1": 22, "speed_km_per_s": 2.6, "lifetime_ps": 220, "percent_of_heat": 2.5}, {"branch": 10, "at": "q = (1/13, 0, 1/3)", "equivalent_wavevectors": 12, "frequency_cm-1": 37, "speed_km_per_s": 3.9, "lifetime_ps": 64, "percent_of_heat": 1.8}, {"branch": 11, "at": "q = (1/13, 0, 1/3)", "equivalent_wavevectors": 12, "frequency_cm-1": 41, "speed_km_per_s": 3.9, "lifetime_ps": 47, "percent_of_heat": 1.5}, {"branch": 4, "at": "q = (1/13, 0, 1/3)", "equivalent_wavevectors": 12, "frequency_cm-1": 24, "speed_km_per_s": 2.4, "lifetime_ps": 130, "percent_of_heat": 1.4}, {"branch": 12, "at": "q = (1/13, 0, 1/3)", "equivalent_wavevectors": 12, "frequency_cm-1": 41, "speed_km_per_s": 3.9, "lifetime_ps": 43, "percent_of_heat": 1.4}, {"branch": 1, "at": "q = (1/13, 0, 1/3)", "equivalent_wavevectors": 12, "frequency_cm-1": 15, "speed_km_per_s": 2.0, "lifetime_ps": 80, "percent_of_heat": 1.3}], "heat_capacity_weighted_anharmonic_linewidth_percent_of_frequency": 0.68, "cubic_forces_at_classical_thermal_displacements_percent_of_harmonic": 17, "four_phonon_percent_of_heat_carrying_phonons_scattering": 9, "tunnelling_percent_of_conductivity": 0}, "structure": {"cell": {"a": 3.752, "c": 32.324}, "sites": [["Ga", "2a", 0, 0, 0], ["Ga", "2a", 0, 0, 0.0752], ["Ga", "2b", "1/3", "2/3", 0.2487], ["Al", "2b", "1/3", "2/3", 0.3257], ["Se", "2a", 0, 0, 0.2125], ["Se", "2a", 0, 0, 0.3607], ["Se", "2b", "1/3", "2/3", 0.464], ["Se", "2b", "1/3", "2/3", 0.6109]], "relaxed_in": "r²SCAN+rVV10", "starting_structure": "a calculated one, made by putting other elements into a structure from the Materials Project or the Crystallography Open Database and relaxing it with the learned potential PET-OMat"}, "ground_state": {"method": "r²SCAN+rVV10", "program": "dft", "energy_above_hull_meV_per_atom": 17, "magnetic_order": "none"}, "notes_on_the_results": {"notes": ["The conductivity would be 13% higher without four-phonon scattering, and 15% lower in the relaxation-time approximation.", "Our own correction for the longest sound waves, which phono3py's mesh samples poorly, gives 7% of the conductivity.", "By the fitted force constants, the lowest optical mode at Γ is 12 cm⁻¹, moving the atoms mostly perpendicular to c, with 54% of its kinetic energy on Se (24% on Se4 and 23% on Se3) and 45% on Ga (21% on Ga2 and 20% on Ga1); and the lowest mode of the waves that double the cell, at A, is 7 cm⁻¹, moving the atoms mostly perpendicular to c, with 57% of its kinetic energy on Se (15% on Se4 and 15% on Se3) and 38% on Ga (13% on Ga1 and 13% on Ga2). Under 40 cm⁻¹ the fit can be off by tens of cm⁻¹, and can hide a weak instability. A mode can be low because its atoms are heavy, so these shares needn't show which atom is held most loosely.", "In its harmonic spectrum, by frozen waves, a mode at Γ or on the zone's boundary is too soft, beside the calculation's noise, to be sure of its frequency or that it's real."]}, "run_times": {"this_property": ["Drawing of randomly displaced supercells: 2 s on 4 vCPUs (Intel Xeon).", "r²SCAN+rVV10 single point, 47 runs: from 15 s (48 atoms, 9 k-points) to 1.9 min (48 atoms, 16 k-points) on 16 vCPUs, summing to 27 min.", "r²SCAN+rVV10 single point, 30 runs: from 30 s (48 atoms, 9 k-points) to 3.5 min (80 atoms, 6 k-points) on 4 vCPUs, summing to 40 min.", "r²SCAN+rVV10 single point, 11 runs: from 3 s (80 atoms, 5 k-points) to 4 s (64 atoms, 10 k-points) on one H100 GPU, summing to 38 s.", "r²SCAN DFPT permittivity and Born charges with their ground state (16 atoms, 49 k-points, 200-point k-mesh for the density and further k-points of its own for the field's response): 48 s on 16 vCPUs (AMD EPYC).", "phono3py and FourPhonon, phonon Boltzmann transport with three-phonon scattering and randomly sampled four-phonon processes, after a fit of force constants to given forces (16 atoms, 507 three-phonon q-points): 6.4 min on 16 vCPUs (AMD EPYC).", "Together these used 12 vCPU-hours and 38 s of an H100."]}}